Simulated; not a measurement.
{"material": "TaCoSi", "space_group": "Pnma (62)", "method": "Plane-wave PAW DFT in our DFT code, on a perfect, fully ordered crystal, which may really be disordered, or stable only at another pressure or temperature. The main method, r²SCAN, relaxed it at 0 K within its space group, and searched its primitive cell for a lower electronic or magnetic state. Its Fermi surface is in r²SCAN, PBEsol, LAK (the meta-GGA of Lebeda, Aschebrock and Kümmel), HSE06 and r²SCAN with spin–orbit coupling, all from that structure and any moments, with no further search. Spin–orbit coupling is left out unless it's named. The interpolated bands were cut into sheets at a row of energies, for a thermal mean at 295 K, and Chambers's formula was summed over the electrons' semiclassical orbits on them, without magnetic breakdown. Except in any section on phonons, the scattering isn't calculated. Every state is assumed to have either the same mean free path λ or the same relaxation time, whose size then cancels from the weak-field Hall coefficient.", "definitions": "The Hall tensor R is that of E = (R B) × J, and is negative for electrons. Its mean is a third of its trace. The Hall density is 1/|eR|, from that mean, and counts the carriers only for a single round pocket. ρλ is the resistivity times an equal path, and its mean is that of the mean conductivity. The Hall mobility is the size of the mean R over the mean resistivity, so in an anisotropic metal it mixes directions. It's left out where the anisotropy is extreme, or puts it above the mobility for every choice of axes. The ballistic conductance is per area of the named plane. x lies along a, y in the plane of a and b, and z at right angles to both.", "tests": "Our tests, as shares of a Hall tensor's largest component (or of 0.5e-10 m³/C, if that is more), for assumed scattering: in the main method, finer meshes and sheets moved about 4,000 metals' tensors at 0 K by a median 0.3%, about one in 100 by over 10%, and the worst by 56%. Our own sum over the triangles stands in for the orbits where the usual sheets failed, where ρλ differs over tenfold between directions, or where the tensors at 0 and 295 K lie very far apart. In PBEsol, VASP with BoltzTraP2 repeated 131 cells of up to 8 atoms within a median 2.5% for equal paths and 5% for equal times, though a tenth were over about 20% off, and the worst 73%. The finer settings moved the mean transverse magnetoresistance at 100 T nm by a median 0.3% of itself and up to 20%, where it's over 0.001%. HSE06's k-mesh is twice as coarse as the others', and neither it nor the phonons' meshes were tested.", "lab_check": "Our Hall coefficients missed their lab check, which was fixed beforehand for equal paths. In 15 nonmagnetic compounds at room temperature, two of them silicides and none an aluminide, the main method's differed from the measured ones by a median 59%, with one sign wrong, and 5 of 14 elements' signs were wrong too. For equal times the compounds' differed by 57%, with no sign wrong. With the phonons' own scattering they differed by 39%, with no sign wrong, in the 14 that gave a value. Most of the measurements are of films or were read off figures, and three doubtful ones were left out. Other studies of three of our worst misses, which we looked for only afterwards, differ from those used by up to tenfold and lie nearer to ours, so these figures may overstate our errors up to twofold.", "series": ["Crystals in Pnma with 4 Co, 4 Si and 4 X in the primitive cell: Hall coefficients", "Crystals in Pnma with 4 Si, 4 Ta and 4 X in the primitive cell: Hall coefficients"], "doubts": ["Some of these results are doubtful; see the notes after them."], "with_the_phonons'_scattering": "Its phonons weren't calculated, so its stability is unchecked too.", "Hall_coefficient_at_295_K_for_assumed_scattering_1e-10_m3_C": {"r²SCAN": {"equal_mean_free_paths": {"field along a": -13.0, "field along b": 11.7, "field along c": 13.6, "mean": 4.09}, "equal_relaxation_times": {"field along a": -39.9, "field along b": 0.111, "field along c": -5.75, "mean": -15.2}}, "PBEsol": {"equal_mean_free_paths": {"field along a": -11.4, "field along b": 14.9, "field along c": 19.4, "mean": 7.63}, "equal_relaxation_times": {"field along a": -40.7, "field along b": -0.185, "field along c": -3.32, "mean": -14.7}}, "LAK": {"equal_mean_free_paths": {"field along a": -14.6, "field along b": 11.7, "field along c": 8.86, "mean": 1.99}, "equal_relaxation_times": {"field along a": -36.8, "field along b": 1.4, "field along c": -8.49, "mean": -14.6}}, "HSE06": {"equal_mean_free_paths": {"field along a": -12.2, "field along b": 13.1, "field along c": 1.21, "mean": 0.708}, "equal_relaxation_times": {"field along a": -30.3, "field along b": 1.34, "field along c": -12.9, "mean": -13.9}}, "r²SCAN with spin–orbit coupling": {"equal_mean_free_paths": {"field along a": -14.1, "field along b": 13.5, "field along c": 12.7, "mean": 4.04}, "equal_relaxation_times": {"field along a": -36.1, "field along b": 1.81, "field along c": -9.05, "mean": -14.5}}}, "its_mean_for_equal_paths": {"sign": "All 5 methods with a value have it positive, though they share that assumption.", "range_across_methods_1e-10_m3_C": 6.92, "as_percent_of_their_mean_size": 190.0, "equal_times_give_the_opposite_sign_in": ["r²SCAN", "PBEsol", "LAK", "HSE06", "r²SCAN with spin–orbit coupling"]}, "by_band_in_r²SCAN_for_equal_paths": {"about": "The bands near the Fermi level, upwards in energy, but for those with next to no part. Two that a screw axis sticks together on a face of the zone count as one.", "bands": [{"percent_of_the_conductivity": 50.4, "part_of_the_mean_Hall_coefficient_1e-10_m3_C": 24.1}, {"percent_of_the_conductivity": 49.6, "part_of_the_mean_Hall_coefficient_1e-10_m3_C": -20.0}]}, "magnetoresistance": {"about": "The rise of the resistivity in a field, in % and to no finer than 0.001, for equal paths. It depends only on the field times the path. A mean is over fields and currents along x, y and z. These values have no lab check.", "transverse_mean": {"r²SCAN": {"100 T nm": 2.3, "1000 T nm": 76.0}, "PBEsol": {"100 T nm": 2.6, "1000 T nm": 88.0}, "LAK": {"100 T nm": 2.0, "1000 T nm": 65.0}, "HSE06": {"100 T nm": 1.7, "1000 T nm": 57.0}, "r²SCAN with spin–orbit coupling": {"100 T nm": 2.5, "1000 T nm": 82.0}}, "longitudinal_mean": {"r²SCAN": {"100 T nm": 0.85, "1000 T nm": 20.0}, "PBEsol": {"100 T nm": 0.95, "1000 T nm": 20.0}, "LAK": {"100 T nm": 0.72, "1000 T nm": 18.0}, "HSE06": {"100 T nm": 0.52, "1000 T nm": 14.0}, "r²SCAN with spin–orbit coupling": {"100 T nm": 0.81, "1000 T nm": 16.0}}, "in_r²SCAN_at_100_T_nm": {"field along x": {"current along x": 1.3, "current along y": 2.9, "current along z": 3.1}, "field along y": {"current along x": 1.5, "current along y": 0.62, "current along z": 1.2}, "field along z": {"current along x": 2.7, "current along y": 2.2, "current along z": 0.66}}}, "Fermi_surface": {"r²SCAN": {"rho_lambda_1e-16_ohm_m2": {"along a": 75.7, "along b": 40.8, "along c": 57.7, "mean": 54.5}, "mean_speed_1e5_m_s": 2.43, "ballistic_conductance_1e15_S_m2": {"(001)": 0.13, "(100)": 0.113, "(010)": 0.165, "(110)": 0.154, "(101)": 0.122, "(011)": 0.158, "(111)": 0.15}}, "PBEsol": {"rho_lambda_1e-16_ohm_m2": {"along a": 77.5, "along b": 42.4, "along c": 59.1, "mean": 56.2}, "mean_speed_1e5_m_s": 2.25, "ballistic_conductance_1e15_S_m2": {"(001)": 0.128, "(100)": 0.11, "(010)": 0.158, "(110)": 0.149, "(101)": 0.118, "(011)": 0.153, "(111)": 0.146}}, "LAK": {"rho_lambda_1e-16_ohm_m2": {"along a": 74.0, "along b": 39.0, "along c": 56.0, "mean": 52.6}, "mean_speed_1e5_m_s": 2.56, "ballistic_conductance_1e15_S_m2": {"(001)": 0.134, "(100)": 0.115, "(010)": 0.173, "(110)": 0.16, "(101)": 0.126, "(011)": 0.165, "(111)": 0.155}}, "HSE06": {"rho_lambda_1e-16_ohm_m2": {"along a": 72.6, "along b": 39.4, "along c": 55.4, "mean": 52.4}, "mean_speed_1e5_m_s": 3.45, "ballistic_conductance_1e15_S_m2": {"(001)": 0.133, "(100)": 0.116, "(010)": 0.172, "(110)": 0.159, "(101)": 0.127, "(011)": 0.165, "(111)": 0.155}}, "r²SCAN with spin–orbit coupling": {"rho_lambda_1e-16_ohm_m2": {"along a": 76.6, "along b": 42.3, "along c": 63.5, "mean": 57.2}, "mean_speed_1e5_m_s": 2.26, "ballistic_conductance_1e15_S_m2": {"(001)": 0.119, "(100)": 0.11, "(010)": 0.157, "(110)": 0.148, "(101)": 0.115, "(011)": 0.151, "(111)": 0.144}}}, "at_0_K": {"Hall_coefficient_1e-10_m3_C": {"r²SCAN": {"equal_mean_free_paths": {"field along a": -10.2, "field along b": 12.4, "field along c": 14.3, "mean": 5.47}, "equal_relaxation_times": {"field along a": -47.1, "field along b": -1.71, "field along c": -5.71, "mean": -18.2}}, "PBEsol": {"equal_mean_free_paths": {"field along a": -1.36, "field along b": 18.9, "field along c": 18.4, "mean": 12.0}, "equal_relaxation_times": {"field along a": -49.3, "field along b": 0.817, "field along c": -1.02, "mean": -16.5}}, "LAK": {"equal_mean_free_paths": {"field along a": -15.0, "field along b": 11.7, "field along c": 10.2, "mean": 2.29}, "equal_relaxation_times": {"field along a": -42.4, "field along b": -0.947, "field along c": -8.25, "mean": -17.2}}, "HSE06": {"equal_mean_free_paths": {"field along a": -11.6, "field along b": 12.9, "field along c": 1.07, "mean": 0.779}, "equal_relaxation_times": {"field along a": -31.0, "field along b": -0.022, "field along c": -13.7, "mean": -14.9}}, "r²SCAN with spin–orbit coupling": {"equal_mean_free_paths": {"field along a": -4.17, "field along b": 13.4, "field along c": 11.9, "mean": 7.04}, "equal_relaxation_times": {"field along a": -38.1, "field along b": -0.146, "field along c": -9.96, "mean": -16.1}}}, "largest_change_of_a_component_with_finer_meshes_and_sheets_in_r²SCAN": {"equal_mean_free_paths": {"1e-10_m3_C": 0.033, "percent_of_the_largest_component": 0.2}, "equal_relaxation_times": {"1e-10_m3_C": 0.08, "percent_of_the_largest_component": 0.2}}}, "copper_calculated_likewise": {"Hall_coefficient_at_295_K_1e-10_m3_C": {"with_the_phonons'_scattering": {"r²SCAN": -0.399, "PBEsol": -0.389, "RPBE": -0.477}, "equal_mean_free_paths": {"r²SCAN": -0.357, "PBEsol": -0.358, "LAK": -0.35, "HSE06": -0.375}, "equal_relaxation_times": {"r²SCAN": -0.452, "PBEsol": -0.453, "LAK": -0.444, "HSE06": -0.472}}, "transverse_magnetoresistance_at_100_T_nm_percent": {"r²SCAN": 0.027, "PBEsol": 0.027, "LAK": 0.027, "HSE06": 0.028}}, "structure_in_r²SCAN": {"conventional_cell": {"lengths_A": [6.1786, 3.6297, 6.9727], "angles_deg": [90.0, 90.0, 90.0]}, "primitive_vectors_A": [[6.1786, 0.0, 0.0], [0.0, 3.6297, 0.0], [0.0, 0.0, 6.9727]], "fractional_sites": [["Ta", 0.0194, 0.25, 0.1798], ["Ta", 0.4806, 0.75, 0.6798], ["Ta", 0.9806, 0.75, 0.8202], ["Ta", 0.5194, 0.25, 0.3202], ["Co", 0.1404, 0.25, 0.5639], ["Co", 0.3596, 0.75, 0.0639], ["Co", 0.8596, 0.75, 0.4361], ["Co", 0.6404, 0.25, 0.9361], ["Si", 0.2756, 0.25, 0.8829], ["Si", 0.2244, 0.75, 0.3829], ["Si", 0.7244, 0.75, 0.1171], ["Si", 0.7756, 0.25, 0.6171]]}, "notes_on_the_results": {"doubts": ["The mean Hall coefficient's sign depends on the scattering: r²SCAN's for equal paths is the opposite of that for equal times, and so may be wrong.", "In r²SCAN its bands' parts of the mean Hall coefficient for equal paths nearly cancel, so unequal scattering could change even its sign."]}, "run_times": ["r²SCAN relaxation of the crystal, with a search for lower electronic states, in our DFT code (12 atoms): 270 s on 32 vCPUs (Intel Xeon).", "r²SCAN Fermi sheets at 295 K, with their orbits in a magnetic field, in our DFT code (12 atoms): 121 s on 16 vCPUs (AMD EPYC).", "r²SCAN Fermi sheets at 0 K, with their orbits in a magnetic field, in our DFT code, 2 runs (12 atoms): 54 to 87 s each on 16 vCPUs (AMD EPYC, Intel Xeon).", "PBEsol Fermi sheets at 295 K, with their orbits in a magnetic field, in our DFT code (12 atoms): 386 s on 16 vCPUs (Intel Xeon).", "PBEsol Fermi sheets at 0 K, with their orbits in a magnetic field, in our DFT code (12 atoms): 42 s on 16 vCPUs (AMD EPYC 9755).", "LAK Fermi sheets at 295 K, with their orbits in a magnetic field, in our DFT code (12 atoms): 103 s on 16 vCPUs (Intel Xeon).", "LAK Fermi sheets at 0 K, with their orbits in a magnetic field, in our DFT code (12 atoms): 62 s on 16 vCPUs (AMD EPYC 9755).", "HSE06 Fermi sheets at 295 K, with their orbits in a magnetic field, in our DFT code (12 atoms): 319 s on 16 vCPUs (Intel Xeon).", "HSE06 Fermi sheets at 0 K, with their orbits in a magnetic field, in our DFT code (12 atoms): 143 s on 16 vCPUs (Intel Xeon).", "r²SCAN with spin–orbit coupling Fermi sheets at 295 K, with their orbits in a magnetic field, in our DFT code (12 atoms): 623 s on 16 vCPUs (AMD EPYC 9755).", "r²SCAN with spin–orbit coupling Fermi sheets at 0 K, with their orbits in a magnetic field, in our DFT code (12 atoms): 308 s on 16 vCPUs (AMD EPYC 9755)."]}